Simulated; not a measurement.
{"subject": "A step of wet etching: the Si–N bond of Si(OH)F₂–NHSiH₃, attacked in water by H₃PO₄, with 3 further water molecules", "context": "The cluster is a free molecule that stands for one site of silicon nitride, with no lattice to hold it. The etchant is met in hot phosphoric acid. Clusters and etchants are crossed systematically, so this needn't be a workable etch, and one step's rate isn't a film's etch rate.", "cluster_smiles": "O[Si:1](F)(F)[NH:2][SiH3]", "etchant_smiles": "[OH:3]P(O)(O)=O", "numbered_atoms": "1 is the centre, 2 leaves it, and 3 or an atom like it attacks. Protons on N, O, S and halogens are free to move, so the names are of the starting forms.", "total_charge": 0, "method": {"search": "A learned potential (OrbMol-v2), with a correction for the solvent that we fitted to DFT, searched at random for the complexes, intermediates and saddles, with protons passing directly or by way of the other molecules. It kept only paths on which the named etchant breaks the named bond, though a water may bind the centre too, and which leave the cluster's other bonds whole. So an attack by another of the molecules, on another bond or on a capping group may be faster. Most of that search ran on a quicker network that we taught to copy the potential, which then refined the lowest. All structures are closed shells, so no path by way of radicals, or of the solid's own electrons and holes, was searched.", "structures_and_vibrations": "B3LYP-D4 in PySCF, in a C-PCM continuum of water with SMD's radii (but at least 2 Å for metals), then converged the lowest candidates, followed each saddle downhill to both its ends by relaxations in short steps, and gave the vibrations, by differences of its forces. Its basis is def2-SVP on H to F, and def2-TZVP on heavier atoms without the main groups' f functions, with diffuse functions on N, chalcogens and halogens. Every structure, vibration and energy here is from DFT or beyond. ", "energies": "Final energies are single points by PySCF, in the def2-TZVPD basis with density fitting, in SMD's continuum of water at 25 °C, with SMD18's radii for Br and I and at least 2 Å for each metal. Elements past Kr have def2's scalar-relativistic core potentials, and there is no other relativity, no spin–orbit coupling and no counterpoise correction. The second continuum is C-PCM, with 1.2 times the van der Waals radii (1.32 Å for H, and at least 2.4 Å for metals) and no surface tensions. The values in a vacuum are on the same structures. There most ions with two or more negative charges don't bind their last electrons, which only the basis holds in. CCSD(T) is a composite estimate of its basis limit in a vacuum, with ωB97M-V's solvation energy added: Hartree–Fock in quadruple zeta, MP2's correlation extrapolated from triple and quadruple zeta (both by PySCF), and Psi4's DLPNO-CCSD(T) less its local MP2 in triple zeta, with its normal cut-offs, but for a tight one on pairs and looser ones on triples. The bases are jun-cc-pV(n+d)Z for H, B to F and Al to Cl, cc-pwCVnZ for the d block, and aug-cc-pwCVnZ less its highest diffuse shell for the heavier p block, with core potentials from Cu on. The d block's outer cores and the heavier p block's d shells are correlated, and other cores are frozen. On 14 small reactions of ours, the local approximation was 0.014 eV (0.6% of their mean size) from canonical CCSD(T) on average, and at most 0.04 eV (3%), and bound every complex a little too weakly.", "charges_and_bond_orders": "Charges, Wiberg's bond orders (both in intrinsic atomic orbitals) and frontier levels are ωB97M-V's in SMD. Atoms are numbered by their lines in that point's own structure, and angles are in degrees.", "free_energies": "A free energy adds to each method's energy the zero-point and thermal terms of a rigid rotor and harmonic oscillator, with Grimme's free-rotor entropy for soft modes, at 1 mol/L. Each state is the lowest arrangement that was found for it, with no symmetry number or entropy of conformers, so values are for one bond. Changes of conformer and of hydrogen bonds, the moves of protons away from an intermediate's centre or within the reactants' and products' complexes, and a metal's uptake of water are all taken to be fast.", "barriers_and_rates": "The barrier is the largest rise in free energy along the path, from the separate reactants, their complex, or any intermediate that is reached before that rise's top. B3LYP-D4, with estimated thermal terms, judges which minima off the path are so reached. But where such a minimum seemed deep enough to raise the barrier, and its way in lay within about 30 kJ/mol of that top, ωB97M-V at 25 °C settles it for all methods. Every method's barrier is along the path that is lowest by ωB97M-V, which needn't be its own lowest. Rates are Eyring's, with no tunnelling or recrossing. The continuum is that of pure water at 25 °C at every temperature, which is a rough stand-in for a hot or concentrated bath, and its own entropy is counted in the energy. Bringing molecules together costs a gas's entropy here, so a barrier from the separate reactants probably grows too fast with temperature, by roughly 15 kJ/mol in 100 K, and these rates give no reliable activation energy."}, "known_errors": "These calculations missed their check against measurements, in every method. On 31 measured rates of molecules in water, ωB97M-V's barriers are 13 kJ/mol (17%) off on average, which is over a hundredfold in rate. It orders 49 of 53 clearly different pairs of molecules' rates rightly, but its differences are about as far off as the measured ones are large. Against 19 etch rates of Si, Ge and their compounds, each taken as one site's barrier, it's 27 kJ/mol (30%) off, and orders only 16 of 21 clear pairs rightly, so it doesn't predict selectivities. Its 22 activation energies are 30 kJ/mol (51%) too low on average. No molecule tested an oxidation, fluoride's attack on Si, or any bond of Si or Ge but Si–O, and nothing tested HfO₂, ZrO₂, a low-k film or any III–V compound but AlN. For Si–N bonds, ωB97M-V's barriers are 38 kJ/mol (40%) too low on average against six etch rates of silicon nitride, and they wrongly make it faster than silica in dilute HF. In our own tests, three new searches in place of the one, with an earlier and less thorough way of following them up, moved 102 barriers by 4 kJ/mol (6%) on average, 13 of them by over 10, and by at most 26. Converging and vibrating the structures again in a triple-zeta basis on every atom moved 21 smaller cases' barriers by 1.2 kJ/mol (1.4%) on average, and by at most 4. The forces leave out the grid's response. Adding it, on a finer grid, moved 34 structures' free energies by 0.3 kJ/mol on average (0.4% of a typical barrier), and by at most 3.", "separate_reactants": {"about": "The zero of every level is the cluster alone at 1 mol/L, and the etchant together with its waters at 1 mol/L, each in the continuum.", "cluster": {"centre": "Si2", "centre's_charge": 2.03, "centre's_neighbours": [{"atoms": "Si2–N5", "group": "NH(Si), which leaves", "length_ang": 1.676, "bond_order": 0.83, "charge": -1.22, "hydrogen_bonds_accepted": 0}, {"atoms": "Si2–O1", "group": "OH", "length_ang": 1.615, "bond_order": 0.79, "charge": -0.91, "hydrogen_bonds_accepted": 0, "angle_from_the_leaving_atom": 109}, {"atoms": "Si2–F3", "group": "F", "length_ang": 1.608, "bond_order": 0.63, "charge": -0.58, "hydrogen_bonds_accepted": 0, "angle_from_the_leaving_atom": 114}, {"atoms": "Si2–F4", "group": "F", "length_ang": 1.605, "bond_order": 0.64, "charge": -0.58, "hydrogen_bonds_accepted": 0, "angle_from_the_leaving_atom": 110}], "highest_filled_eV": -10.361, "lowest_empty_eV": 0.695, "imaginary_modes_counted_as_real_per_cm": ["20i"]}, "etchant_with_its_waters": {"molecules": "H₃PO₄ + 3 H₂O", "highest_filled_eV": -11.023, "imaginary_modes_counted_as_real_per_cm": ["14i"]}}, "mechanism": "associative: the centre takes a new group, and the bond breaks afterwards", "lowest_path_found": [{"point": "the reactants' complex", "molecules": "Si₂H₅NOF₂ + H₃PO₄ + 3 H₂O", "free_energy_at_25_C_kJ_per_mol": {"ωB97M-V": 20.0, "PBE0-D3(BJ)": 14.1, "r²SCAN-D4": 12.1, "LC-ωPBE-D3(BJ)": 20.6, "ωB97M-V in C-PCM": 21.9}, "energy_without_thermal_terms_by_ωB97M-V_kJ_per_mol": -44.3, "centre": "Si2", "centre's_charge": 2.01, "centre's_neighbours": [{"atoms": "Si2–N5", "group": "NH(Si), which leaves", "length_ang": 1.678, "bond_order": 0.83, "charge": -1.22, "hydrogen_bonds_accepted": 0}, {"atoms": "Si2–O1", "group": "OH", "length_ang": 1.615, "bond_order": 0.79, "charge": -0.9, "hydrogen_bonds_accepted": 1, "angle_from_the_leaving_atom": 115}, {"atoms": "Si2–F3", "group": "F", "length_ang": 1.601, "bond_order": 0.64, "charge": -0.57, "hydrogen_bonds_accepted": 0, "angle_from_the_leaving_atom": 109}, {"atoms": "Si2–F4", "group": "F", "length_ang": 1.613, "bond_order": 0.62, "charge": -0.58, "hydrogen_bonds_accepted": 0, "angle_from_the_leaving_atom": 113}]}, {"point": "saddle 1", "what": "Between the two ends of its descents, Si2–O11 forms.", "unstable_mode_per_cm": "116i", "that_mode_mostly_changes": ["Si2–O11"], "free_energy_at_25_C_kJ_per_mol": {"ωB97M-V": 25.5, "PBE0-D3(BJ)": 27.3, "r²SCAN-D4": 24.1, "LC-ωPBE-D3(BJ)": 25.9, "ωB97M-V in C-PCM": 26.3}, "energy_without_thermal_terms_by_ωB97M-V_kJ_per_mol": -40.5, "centre": "Si2", "centre's_charge": 1.96, "centre's_neighbours": [{"atoms": "Si2–N5", "group": "NH(Si), which leaves", "length_ang": 1.709, "bond_order": 0.78, "charge": -1.19, "hydrogen_bonds_accepted": 1}, {"atoms": "Si2–O1", "group": "OH", "length_ang": 1.631, "bond_order": 0.77, "charge": -0.9, "hydrogen_bonds_accepted": 0, "angle_from_the_leaving_atom": 124}, {"atoms": "Si2–F3", "group": "F", "length_ang": 1.621, "bond_order": 0.6, "charge": -0.57, "hydrogen_bonds_accepted": 1, "angle_from_the_leaving_atom": 116}, {"atoms": "Si2–F4", "group": "F", "length_ang": 1.631, "bond_order": 0.59, "charge": -0.61, "hydrogen_bonds_accepted": 0, "angle_from_the_leaving_atom": 101}, {"atoms": "Si2–O11", "group": "O(P)", "length_ang": 2.321, "bond_order": 0.19, "charge": -1.01, "hydrogen_bonds_accepted": 0, "angle_from_the_leaving_atom": 80}]}, {"point": "intermediate 1", "what": "an adduct", "molecules": "Si₂H₈PNO₅F₂ + 3 H₂O", "free_energy_at_25_C_kJ_per_mol": {"ωB97M-V": 16.9, "PBE0-D3(BJ)": 15.5, "r²SCAN-D4": 10.8, "LC-ωPBE-D3(BJ)": 15.6, "ωB97M-V in C-PCM": 15.9}, "energy_without_thermal_terms_by_ωB97M-V_kJ_per_mol": -57.2, "centre": "Si2", "centre's_charge": 1.92, "centre's_neighbours": [{"atoms": "Si2–N5", "group": "NH(Si), which leaves", "length_ang": 1.713, "bond_order": 0.79, "charge": -1.19, "hydrogen_bonds_accepted": 0}, {"atoms": "Si2–O1", "group": "OH", "length_ang": 1.677, "bond_order": 0.69, "charge": -0.87, "hydrogen_bonds_accepted": 1, "angle_from_the_leaving_atom": 125}, {"atoms": "Si2–F3", "group": "F", "length_ang": 1.655, "bond_order": 0.56, "charge": -0.59, "hydrogen_bonds_accepted": 1, "angle_from_the_leaving_atom": 120}, {"atoms": "Si2–F4", "group": "F", "length_ang": 1.697, "bond_order": 0.52, "charge": -0.65, "hydrogen_bonds_accepted": 0, "angle_from_the_leaving_atom": 93}, {"atoms": "Si2–O7", "group": "O(P)", "length_ang": 1.843, "bond_order": 0.43, "charge": -0.96, "hydrogen_bonds_accepted": 0, "angle_from_the_leaving_atom": 88}]}, {"point": "saddle 2", "what": "Between the two ends of its descents, H21 moves from O13 to N5.", "unstable_mode_per_cm": "528i", "that_mode_mostly_changes": ["N5–H21", "O13–H21"], "free_energy_at_25_C_kJ_per_mol": {"ωB97M-V": 32.7, "PBE0-D3(BJ)": 26.4, "r²SCAN-D4": 19.7, "LC-ωPBE-D3(BJ)": 27.2, "ωB97M-V in C-PCM": 33.6}, "energy_without_thermal_terms_by_ωB97M-V_kJ_per_mol": -42.3, "centre": "Si2", "centre's_charge": 1.93, "centre's_neighbours": [{"atoms": "Si2–N5", "group": "NH(Si), which leaves", "length_ang": 1.782, "bond_order": 0.65, "charge": -1.11, "hydrogen_bonds_accepted": 1}, {"atoms": "Si2–O1", "group": "OH", "length_ang": 1.668, "bond_order": 0.72, "charge": -0.87, "hydrogen_bonds_accepted": 1, "angle_from_the_leaving_atom": 127}, {"atoms": "Si2–F3", "group": "F", "length_ang": 1.693, "bond_order": 0.53, "charge": -0.64, "hydrogen_bonds_accepted": 0, "angle_from_the_leaving_atom": 92}, {"atoms": "Si2–F4", "group": "F", "length_ang": 1.636, "bond_order": 0.6, "charge": -0.59, "hydrogen_bonds_accepted": 0, "angle_from_the_leaving_atom": 115}, {"atoms": "Si2–O10", "group": "O(P)", "length_ang": 1.797, "bond_order": 0.47, "charge": -0.99, "hydrogen_bonds_accepted": 0, "angle_from_the_leaving_atom": 87}], "other_changing_bonds": [{"atoms": "N5–H21", "length_ang": 1.425, "bond_order": 0.32}, {"atoms": "O13–H21", "length_ang": 1.135, "bond_order": 0.51}]}, {"point": "intermediate 2", "what": "an adduct", "molecules": "Si₂H₈PNO₅F₂ + 3 H₂O", "free_energy_at_25_C_kJ_per_mol": {"ωB97M-V": 1.8, "PBE0-D3(BJ)": 1.2, "r²SCAN-D4": -2.1, "LC-ωPBE-D3(BJ)": -1.2, "ωB97M-V in C-PCM": 2.0}, "energy_without_thermal_terms_by_ωB97M-V_kJ_per_mol": -77.2, "centre": "Si2", "centre's_charge": 1.96, "centre's_neighbours": [{"atoms": "Si2–N5", "group": "NH₂(Si), which leaves", "length_ang": 1.938, "bond_order": 0.46, "charge": -0.95, "hydrogen_bonds_accepted": 0}, {"atoms": "Si2–O1", "group": "OH", "length_ang": 1.648, "bond_order": 0.75, "charge": -0.91, "hydrogen_bonds_accepted": 0, "angle_from_the_leaving_atom": 88}, {"atoms": "Si2–F3", "group": "F", "length_ang": 1.629, "bond_order": 0.6, "charge": -0.59, "hydrogen_bonds_accepted": 0, "angle_from_the_leaving_atom": 88}, {"atoms": "Si2–F4", "group": "F", "length_ang": 1.695, "bond_order": 0.53, "charge": -0.6, "hydrogen_bonds_accepted": 1, "angle_from_the_leaving_atom": 178}, {"atoms": "Si2–O10", "group": "O(P)", "length_ang": 1.675, "bond_order": 0.61, "charge": -0.98, "hydrogen_bonds_accepted": 0, "angle_from_the_leaving_atom": 88}]}, {"point": "held point 1", "what": "No lower saddle was found for this part, in which Si2–N5 breaks. In its place this is the structure relaxed with Si2–N5 held apart, from which DFT falls to the bonded side when it's let go.", "force_left_on_that_bond_eV_per_ang": 0.08, "free_energy_at_25_C_kJ_per_mol": {"ωB97M-V": 19.1, "PBE0-D3(BJ)": 14.9, "r²SCAN-D4": 7.3, "LC-ωPBE-D3(BJ)": 18.7, "ωB97M-V in C-PCM": 30.8}, "energy_without_thermal_terms_by_ωB97M-V_kJ_per_mol": -48.3, "centre": "Si2", "centre's_charge": 2.06, "centre's_neighbours": [{"atoms": "Si2–N5", "group": "NH₂(Si), which leaves", "length_ang": 3.417, "bond_order": 0, "charge": -1.02, "hydrogen_bonds_accepted": 0}, {"atoms": "Si2–O1", "group": "OH", "length_ang": 1.592, "bond_order": 0.84, "charge": -0.92, "hydrogen_bonds_accepted": 0, "angle_from_the_leaving_atom": 79}, {"atoms": "Si2–F3", "group": "F", "length_ang": 1.595, "bond_order": 0.64, "charge": -0.57, "hydrogen_bonds_accepted": 0, "angle_from_the_leaving_atom": 73}, {"atoms": "Si2–F4", "group": "F", "length_ang": 1.6, "bond_order": 0.64, "charge": -0.58, "hydrogen_bonds_accepted": 0, "angle_from_the_leaving_atom": 175}, {"atoms": "Si2–O10", "group": "O(P)", "length_ang": 1.615, "bond_order": 0.72, "charge": -0.99, "hydrogen_bonds_accepted": 0, "angle_from_the_leaving_atom": 71}]}, {"point": "the products' complex", "molecules": "SiH₂PO₅F₂⁻ + SiH₆N⁺ + 3 H₂O", "free_energy_at_25_C_kJ_per_mol": {"ωB97M-V": -24.6, "PBE0-D3(BJ)": -33.7, "r²SCAN-D4": -37.0, "LC-ωPBE-D3(BJ)": -27.8, "ωB97M-V in C-PCM": -24.5}, "energy_without_thermal_terms_by_ωB97M-V_kJ_per_mol": -98.1, "centre": "Si2", "centre's_charge": 2.06, "centre's_neighbours": [{"atoms": "Si2–N5", "group": "NH₃(Si), which leaves", "length_ang": 4.511, "bond_order": 0, "charge": -0.8, "hydrogen_bonds_accepted": 0}, {"atoms": "Si2–O1", "group": "OH", "length_ang": 1.595, "bond_order": 0.84, "charge": -0.93, "hydrogen_bonds_accepted": 0}, {"atoms": "Si2–F3", "group": "F", "length_ang": 1.595, "bond_order": 0.64, "charge": -0.58, "hydrogen_bonds_accepted": 0}, {"atoms": "Si2–F4", "group": "F", "length_ang": 1.599, "bond_order": 0.64, "charge": -0.58, "hydrogen_bonds_accepted": 0}, {"atoms": "Si2–O7", "group": "O(P)", "length_ang": 1.613, "bond_order": 0.74, "charge": -0.99, "hydrogen_bonds_accepted": 0}]}], "barrier": {"at_25_C_kJ_per_mol": {"ωB97M-V": 32.7, "PBE0-D3(BJ)": 27.3, "r²SCAN-D4": 24.1, "LC-ωPBE-D3(BJ)": 32.4, "ωB97M-V in C-PCM": 38.7}, "range_over_the_methods_kJ_per_mol": 14.6, "that_range_as_percent_of_ωB97M-V's_barrier": 45, "by_ωB97M-V_it_runs": "from the separate reactants to saddle 2", "its_parts_by_ωB97M-V_kJ_per_mol": {"energy_in_a_vacuum": -106.7, "the_continuum": 64.4, "zero_point_energy": 9.8, "thermal_enthalpy": -7.8, "minus_T_times_entropy": 73.0}, "the_same_rise_by_the_structures'_B3LYP-D4_kJ_per_mol": 28.4}, "rates": [{"celsius": 25, "barrier_by_ωB97M-V_kJ_per_mol": 32.7, "log10_of_the_rate_per_second_with_1_mol_per_L_of_etchant": {"ωB97M-V": 7.1, "PBE0-D3(BJ)": 8.0, "r²SCAN-D4": 8.6, "LC-ωPBE-D3(BJ)": 7.1, "ωB97M-V in C-PCM": 6.0}, "log10_of_the_dilute_rate_constant_from_the_separate_reactants_by_ωB97M-V_L_per_mol_s": 7.1}, {"celsius": 80, "barrier_by_ωB97M-V_kJ_per_mol": 45.7, "log10_of_the_rate_per_second_with_1_mol_per_L_of_etchant": {"ωB97M-V": 6.1, "PBE0-D3(BJ)": 7.0, "r²SCAN-D4": 7.6, "LC-ωPBE-D3(BJ)": 6.9, "ωB97M-V in C-PCM": 6.0}}, {"celsius": 160, "barrier_by_ωB97M-V_kJ_per_mol": 64.7, "log10_of_the_rate_per_second_with_1_mol_per_L_of_etchant": {"ωB97M-V": 5.2, "PBE0-D3(BJ)": 5.9, "r²SCAN-D4": 6.7, "LC-ωPBE-D3(BJ)": 5.8, "ωB97M-V in C-PCM": 5.0}}], "other_minima": [{"point": "intermediate 3", "what": "an adduct", "molecules": "Si₂H₁₀PNO₆F₂ + 2 H₂O", "free_energy_at_25_C_kJ_per_mol": {"ωB97M-V": -7.6, "PBE0-D3(BJ)": -5.1, "r²SCAN-D4": -12.4, "LC-ωPBE-D3(BJ)": -13.6, "ωB97M-V in C-PCM": -7.9}, "energy_without_thermal_terms_by_ωB97M-V_kJ_per_mol": -95.1, "centre": "Si2", "centre's_charge": 1.9, "centre's_neighbours": [{"atoms": "Si2–N5", "group": "NH₂(Si), which leaves", "length_ang": 1.95, "bond_order": 0.46, "charge": -0.93, "hydrogen_bonds_accepted": 0}, {"atoms": "Si2–O1", "group": "OH", "length_ang": 1.728, "bond_order": 0.61, "charge": -0.87, "hydrogen_bonds_accepted": 1, "angle_from_the_leaving_atom": 178}, {"atoms": "Si2–F3", "group": "F", "length_ang": 1.702, "bond_order": 0.5, "charge": -0.6, "hydrogen_bonds_accepted": 1, "angle_from_the_leaving_atom": 87}, {"atoms": "Si2–F4", "group": "F", "length_ang": 1.679, "bond_order": 0.53, "charge": -0.63, "hydrogen_bonds_accepted": 0, "angle_from_the_leaving_atom": 88}, {"atoms": "Si2–O10", "group": "O(P)", "length_ang": 1.755, "bond_order": 0.51, "charge": -0.98, "hydrogen_bonds_accepted": 0, "angle_from_the_leaving_atom": 87}, {"atoms": "Si2–O13", "group": "OH₂", "length_ang": 1.877, "bond_order": 0.41, "charge": -0.7, "hydrogen_bonds_accepted": 0, "angle_from_the_leaving_atom": 86}]}], "ways_into_side_wells": [{"from": "the reactants' complex", "to": "an adduct", "point": "saddle 3", "what": "Between the two ends of its descents, Si2–O13 forms.", "unstable_mode_per_cm": "139i", "that_mode_mostly_changes": ["Si2–O13"], "free_energy_at_25_C_kJ_per_mol": {"ωB97M-V": 47.7, "PBE0-D3(BJ)": 49.3, "r²SCAN-D4": 45.5, "LC-ωPBE-D3(BJ)": 52.8, "ωB97M-V in C-PCM": 50.4}, "energy_without_thermal_terms_by_ωB97M-V_kJ_per_mol": -25.7, "centre": "Si2", "centre's_charge": 1.96, "centre's_neighbours": [{"atoms": "Si2–N5", "group": "NH(Si), which leaves", "length_ang": 1.693, "bond_order": 0.82, "charge": -1.2, "hydrogen_bonds_accepted": 0}, {"atoms": "Si2–O1", "group": "OH", "length_ang": 1.64, "bond_order": 0.73, "charge": -0.88, "hydrogen_bonds_accepted": 1, "angle_from_the_leaving_atom": 121}, {"atoms": "Si2–F3", "group": "F", "length_ang": 1.645, "bond_order": 0.56, "charge": -0.61, "hydrogen_bonds_accepted": 0, "angle_from_the_leaving_atom": 98}, {"atoms": "Si2–F4", "group": "F", "length_ang": 1.614, "bond_order": 0.62, "charge": -0.58, "hydrogen_bonds_accepted": 0, "angle_from_the_leaving_atom": 121}, {"atoms": "Si2–O13", "group": "OH₂", "length_ang": 2.32, "bond_order": 0.2, "charge": -0.75, "hydrogen_bonds_accepted": 0, "angle_from_the_leaving_atom": 82}]}, {"from": "an adduct", "to": "an adduct", "point": "saddle 4", "what": "Between the two ends of its descents, H21 moves from O10 to N5.", "unstable_mode_per_cm": "969i", "that_mode_mostly_changes": ["N5–H21", "O10–H21"], "free_energy_at_25_C_kJ_per_mol": {"ωB97M-V": 50.5, "PBE0-D3(BJ)": 41.4, "r²SCAN-D4": 34.8, "LC-ωPBE-D3(BJ)": 43.5, "ωB97M-V in C-PCM": 50.4}, "energy_without_thermal_terms_by_ωB97M-V_kJ_per_mol": -14.5, "centre": "Si2", "centre's_charge": 1.95, "centre's_neighbours": [{"atoms": "Si2–N5", "group": "NH(Si), which leaves", "length_ang": 1.786, "bond_order": 0.64, "charge": -1.08, "hydrogen_bonds_accepted": 1}, {"atoms": "Si2–O1", "group": "OH", "length_ang": 1.665, "bond_order": 0.71, "charge": -0.87, "hydrogen_bonds_accepted": 1, "angle_from_the_leaving_atom": 119}, {"atoms": "Si2–F3", "group": "F", "length_ang": 1.678, "bond_order": 0.52, "charge": -0.62, "hydrogen_bonds_accepted": 0, "angle_from_the_leaving_atom": 90}, {"atoms": "Si2–F4", "group": "F", "length_ang": 1.625, "bond_order": 0.62, "charge": -0.58, "hydrogen_bonds_accepted": 0, "angle_from_the_leaving_atom": 121}, {"atoms": "Si2–O13", "group": "OH₂", "length_ang": 1.842, "bond_order": 0.45, "charge": -0.74, "hydrogen_bonds_accepted": 0, "angle_from_the_leaving_atom": 89}], "other_changing_bonds": [{"atoms": "N5–H21", "length_ang": 1.308, "bond_order": 0.4}, {"atoms": "O10–H21", "length_ang": 1.203, "bond_order": 0.43}], "other_imaginary_modes_counted_as_real_per_cm": ["64i"]}, {"from": "an adduct", "to": "an adduct", "point": "saddle 5", "what": "Between the two ends of its descents, H26 moves from O13 to O9.", "unstable_mode_per_cm": "566i", "that_mode_mostly_changes": ["O9–H26", "O13–H26"], "free_energy_at_25_C_kJ_per_mol": {"ωB97M-V": 42.0, "PBE0-D3(BJ)": 39.8, "r²SCAN-D4": 33.3, "LC-ωPBE-D3(BJ)": 37.8, "ωB97M-V in C-PCM": 49.3}, "energy_without_thermal_terms_by_ωB97M-V_kJ_per_mol": -32.5, "centre": "Si2", "centre's_charge": 1.96, "centre's_neighbours": [{"atoms": "Si2–N5", "group": "NH₂(Si), which leaves", "length_ang": 1.882, "bond_order": 0.51, "charge": -0.94, "hydrogen_bonds_accepted": 0}, {"atoms": "Si2–O1", "group": "OH", "length_ang": 1.634, "bond_order": 0.79, "charge": -0.92, "hydrogen_bonds_accepted": 0, "angle_from_the_leaving_atom": 119}, {"atoms": "Si2–F3", "group": "F", "length_ang": 1.686, "bond_order": 0.52, "charge": -0.62, "hydrogen_bonds_accepted": 0, "angle_from_the_leaving_atom": 85}, {"atoms": "Si2–F4", "group": "F", "length_ang": 1.634, "bond_order": 0.61, "charge": -0.59, "hydrogen_bonds_accepted": 0, "angle_from_the_leaving_atom": 122}, {"atoms": "Si2–O13", "group": "OH₂", "length_ang": 1.775, "bond_order": 0.53, "charge": -0.79, "hydrogen_bonds_accepted": 0, "angle_from_the_leaving_atom": 86}], "other_changing_bonds": [{"atoms": "O9–H26", "length_ang": 1.216, "bond_order": 0.41}, {"atoms": "O13–H26", "length_ang": 1.188, "bond_order": 0.43}]}, {"from": "intermediate 2", "to": "intermediate 3", "point": "saddle 6", "what": "Between the two ends of its descents, Si2–O13 forms.", "unstable_mode_per_cm": "84i", "that_mode_mostly_changes": ["Si2–O13"], "free_energy_at_25_C_kJ_per_mol": {"ωB97M-V": 17.8, "PBE0-D3(BJ)": 23.1, "r²SCAN-D4": 17.6, "LC-ωPBE-D3(BJ)": 17.5, "ωB97M-V in C-PCM": 16.7}, "energy_without_thermal_terms_by_ωB97M-V_kJ_per_mol": -64.6, "centre": "Si2", "centre's_charge": 1.95, "centre's_neighbours": [{"atoms": "Si2–N5", "group": "NH₂(Si), which leaves", "length_ang": 1.895, "bond_order": 0.5, "charge": -0.94, "hydrogen_bonds_accepted": 0}, {"atoms": "Si2–O1", "group": "OH", "length_ang": 1.657, "bond_order": 0.7, "charge": -0.88, "hydrogen_bonds_accepted": 1, "angle_from_the_leaving_atom": 107}, {"atoms": "Si2–F3", "group": "F", "length_ang": 1.67, "bond_order": 0.56, "charge": -0.62, "hydrogen_bonds_accepted": 0, "angle_from_the_leaving_atom": 86}, {"atoms": "Si2–F4", "group": "F", "length_ang": 1.646, "bond_order": 0.59, "charge": -0.59, "hydrogen_bonds_accepted": 0, "angle_from_the_leaving_atom": 144}, {"atoms": "Si2–O10", "group": "O(P)", "length_ang": 1.731, "bond_order": 0.54, "charge": -0.98, "hydrogen_bonds_accepted": 0, "angle_from_the_leaving_atom": 85}, {"atoms": "Si2–O13", "group": "OH₂", "length_ang": 2.91, "bond_order": 0.06, "charge": -0.79, "hydrogen_bonds_accepted": 1, "angle_from_the_leaving_atom": 69}]}], "net_reaction": {"about": "That bond's reaction with the neutral reagent, between separate molecules in the continuum with no explicit water, each at 1 mol/L but for water, which is pure. Against eight measured equilibria, ωB97M-V's net reactions are 28 kJ/mol (109%) too favourable for the four in which HF replaces a borate's OH, and 6 (47%) off on average for the rest.", "smiles": "O=P(O)(O)O + O[Si](F)(F)N[SiH3] >> N[SiH3] + O=P(O)(O)O[Si](O)(F)F", "free_energy_at_25_C_kJ_per_mol": {"ωB97M-V": -10.6, "PBE0-D3(BJ)": -9.2, "r²SCAN-D4": -13.7, "LC-ωPBE-D3(BJ)": -8.5, "CCSD(T)": -12.9, "ωB97M-V in C-PCM": -14.2}, "energy_without_thermal_terms_by_ωB97M-V_kJ_per_mol": -14.5}, "other_saddles_or_held_points": {"about": "These are the structures' own B3LYP-D4 energies, with no thermal terms, above the reactants' complex. None is on the paths above.", "list": [{"between": ["an adduct", "an adduct"], "is_a_saddle": true, "energy_kJ_per_mol": 17.8, "changing_bonds_ang": ["Si–O 2.84", "O–H 1.04", "O–H 1.49"]}, {"between": ["intermediate 3", "an adduct"], "is_a_saddle": true, "energy_kJ_per_mol": 20.7, "changing_bonds_ang": ["Si–O 2.46"]}, {"between": ["the products' complex", "intermediate 3"], "is_a_saddle": true, "energy_kJ_per_mol": 22.8, "changing_bonds_ang": ["O–H 1.44", "Si–N 3.08", "O–H 1.05"]}, {"between": ["the reactants' complex", "intermediate 2"], "is_a_saddle": true, "energy_kJ_per_mol": 41.0, "changing_bonds_ang": ["Si–O 2.88", "N–H 1.13", "O–H 1.44"]}]}, "starts_in_the_search": 9578, "series": ["Si–NHSiH₃, with OH or F on the centre, in which what changes is the number of F groups on the centre", "Si(OH)F₂–NHSiH₃ with each etchant"], "structures_ang": {"the separate cluster": ["O -0.870 -0.679 1.599", "Si -1.295 -0.298 0.088", "F -2.300 0.957 0.136", "F -2.203 -1.433 -0.591", "N 0.084 -0.042 -0.831", "Si 1.683 0.453 -0.330", "H -1.481 -0.571 2.345", "H -0.021 -0.196 -1.838", "H 2.556 -0.709 -0.029", "H 2.287 1.232 -1.436", "H 1.558 1.286 0.887"], "the reactants' complex": ["O -0.744 1.610 -1.317", "Si -0.418 0.253 -2.129", "F -0.610 0.449 -3.707", "F -1.624 -0.742 -1.737", "N 1.103 -0.396 -1.838", "Si 2.242 -1.231 -2.859", "O 0.902 2.152 2.033", "P -0.056 1.021 2.015", "O -0.495 0.591 3.449", "O 0.587 -0.211 1.268", "O -1.428 1.326 1.283", "O -1.105 -2.186 0.873", "O -2.032 -1.474 3.407", "O 1.104 3.222 -0.505", "H 0.007 2.265 -1.099", "H 1.371 -0.336 -0.849", "H 1.672 -1.278 -4.224", "H 2.476 -2.610 -2.364", "H 3.542 -0.518 -2.879", "H -1.328 1.472 0.305", "H -1.132 -0.214 3.483", "H -0.017 -1.007 1.132", "H -1.575 -1.973 0.049", "H -0.740 -3.076 0.742", "H -1.855 -1.817 2.501", "H -2.972 -1.237 3.415", "H 1.146 2.905 0.431", "H 1.980 3.037 -0.879"], "saddle 1": ["O 2.684 -0.639 0.034", "Si 1.463 -1.227 0.941", "F 1.028 -0.232 2.145", "F 2.311 -2.290 1.842", "N 0.230 -2.238 0.327", "Si -0.586 -2.156 -1.226", "O -1.633 1.254 1.093", "P -0.650 1.460 -0.103", "O -1.540 1.765 -1.349", "O 0.093 2.808 0.192", "O 0.278 0.309 -0.333", "O -0.549 1.173 -3.661", "O 1.784 2.575 2.152", "O -2.031 -1.154 1.923", "H 2.424 0.058 -0.588", "H 0.334 -3.201 0.658", "H -1.836 -1.368 -1.177", "H 0.281 -1.660 -2.319", "H -0.952 -3.565 -1.527", "H -1.829 0.294 1.386", "H -1.127 1.549 -2.255", "H 0.750 2.767 0.967", "H -0.030 0.354 -3.589", "H 0.081 1.839 -3.983", "H 1.552 3.093 2.938", "H 1.669 1.645 2.416", "H -1.331 -1.672 1.468", "H -2.871 -1.541 1.628"], "intermediate 1": ["O 0.952 -1.266 1.602", "Si 0.846 -1.540 -0.049", "F -0.584 -2.214 -0.538", "F 1.531 -3.085 0.096", "N 1.990 -1.029 -1.217", "Si 2.114 0.484 -2.048", "O 0.059 0.119 -0.201", "P -1.263 0.865 -0.197", "O -1.984 0.850 -1.559", "O -2.240 0.253 0.857", "O -1.023 2.367 0.103", "O -0.305 2.743 2.522", "O -0.868 0.086 3.048", "O -1.800 -1.291 -2.894", "H 1.378 -1.992 2.083", "H 2.704 -1.717 -1.452", "H 3.295 0.370 -2.944", "H 2.340 1.640 -1.144", "H 0.932 0.792 -2.891", "H -0.703 2.574 1.067", "H -1.911 -0.012 -2.136", "H -1.832 0.149 1.785", "H 0.643 2.931 2.608", "H -1.166 -0.374 3.847", "H -0.430 1.837 2.891", "H -0.145 -0.465 2.645", "H -1.180 -1.201 -3.636", "H -1.350 -1.873 -2.252"], "saddle 2": ["O 1.123 -1.954 0.253", "Si 0.123 -1.381 -0.952", "F 0.453 -2.697 -1.964", "F -1.459 -1.792 -0.895", "N 0.555 -0.221 -2.234", "Si 1.634 1.147 -1.863", "O -2.048 -0.225 1.756", "P -1.390 0.771 0.721", "O -2.410 1.249 -0.260", "O -0.180 0.049 0.094", "O -0.809 1.987 1.525", "O 0.087 -1.461 2.777", "O -1.737 0.811 -2.694", "O 0.799 1.142 3.387", "H 1.550 -2.802 0.057", "H 0.854 -0.702 -3.088", "H 0.828 2.328 -1.488", "H 2.581 0.806 -0.780", "H 2.382 1.431 -3.110", "H -1.362 -0.766 2.249", "H -0.700 0.369 -2.560", "H -0.153 1.724 2.260", "H 0.541 -1.743 1.946", "H 0.079 -2.232 3.366", "H -2.077 1.052 -1.752", "H -1.673 1.635 -3.209", "H 1.733 1.307 3.182", "H 0.675 0.170 3.277"], "intermediate 2": ["O 1.688 -1.862 -1.088", "Si 0.145 -1.317 -0.894", "F -1.097 -1.902 -1.772", "F -0.193 -2.420 0.348", "N 0.488 -0.072 -2.339", "Si 1.570 1.339 -1.992", "O -2.024 -0.135 1.798", "P -1.260 0.849 0.839", "O -2.210 1.547 -0.055", "O -0.176 0.004 0.084", "O -0.429 1.856 1.701", "O -0.282 -1.701 2.997", "O -2.084 1.153 -2.768", "O 1.162 0.641 3.335", "H 1.958 -2.575 -0.489", "H 0.838 -0.601 -3.146", "H 2.211 1.718 -3.269", "H 0.707 2.424 -1.491", "H 2.578 0.938 -0.995", "H -1.438 -0.734 2.357", "H -0.434 0.315 -2.639", "H 0.238 1.427 2.347", "H -0.088 -2.205 2.181", "H -0.524 -2.353 3.674", "H -2.181 1.354 -1.807", "H -2.015 2.017 -3.200", "H 0.786 -0.269 3.295", "H 2.066 0.562 2.992"], "held point 1": ["O -1.352 1.873 -1.237", "Si -1.516 0.475 -1.982", "F -2.855 -0.298 -1.594", "F -1.723 0.832 -3.528", "N -1.203 -0.539 1.266", "Si -1.787 -2.160 1.226", "O 1.731 -1.318 -3.144", "P 1.287 -0.725 -1.730", "O 1.846 0.662 -1.549", "O -0.312 -0.596 -1.883", "O 1.580 -1.764 -0.704", "O 1.986 1.502 0.816", "O 2.281 -0.860 1.747", "O -0.388 2.604 1.160", "H 1.094 1.910 1.036", "H -1.562 0.080 1.991", "H -1.248 -3.060 2.289", "H -1.448 -2.779 -0.077", "H -3.261 -2.110 1.394", "H 1.643 -0.697 -3.888", "H -0.207 -0.371 1.134", "H -0.882 2.370 1.964", "H -1.037 2.027 -0.309", "H 1.638 -1.155 2.411", "H 2.076 0.608 1.319", "H 2.010 -1.298 0.896", "H 1.938 1.213 -0.188", "H -0.333 3.574 1.165"], "the products' complex": ["O -2.253 -0.160 0.202", "Si -1.509 1.071 0.891", "F -2.033 1.221 2.390", "F -1.930 2.451 0.201", "N 0.763 -2.823 0.772", "Si -0.126 -2.961 2.359", "O 0.100 0.985 0.962", "P 1.400 0.623 0.052", "O 2.158 -0.451 0.764", "O 2.240 1.956 0.095", "O 0.895 0.319 -1.336", "O -0.828 -1.732 -1.338", "O -0.288 2.299 -2.768", "O 1.057 3.957 -1.081", "H -1.783 -0.800 -0.416", "H 1.326 -3.654 0.547", "H 0.908 -3.219 3.378", "H -1.076 -4.079 2.212", "H -0.798 -1.665 2.545", "H 0.121 -2.657 -0.036", "H 1.409 -1.983 0.772", "H 1.793 2.757 -0.346", "H -0.142 -1.043 -1.542", "H -1.174 -2.054 -2.184", "H 0.089 1.521 -2.283", "H -1.244 2.251 -2.621", "H 0.475 3.469 -1.721", "H 0.450 4.404 -0.471"], "intermediate 3": ["O -1.158 0.249 -1.980", "Si -0.348 -0.864 -0.936", "F 1.157 -0.717 -1.716", "F -0.783 -2.199 -1.857", "N 0.517 -2.101 0.299", "Si 1.321 -1.449 1.788", "O -0.459 2.501 -1.040", "P 0.012 1.948 0.361", "O 1.497 2.413 0.564", "O 0.017 0.400 0.224", "O -0.822 2.426 1.497", "O -2.806 0.568 1.710", "O -1.904 -1.171 0.067", "O 3.036 1.215 -1.162", "H 2.430 0.497 -1.445", "H 1.207 -2.629 -0.249", "H 1.927 -2.629 2.449", "H 2.377 -0.509 1.382", "H 0.293 -0.862 2.663", "H -0.798 1.726 -1.610", "H -0.177 -2.806 0.576", "H 3.200 1.739 -1.962", "H -1.155 0.007 -2.917", "H -2.156 1.318 1.705", "H -2.280 -0.451 0.703", "H -2.643 -1.579 -0.413", "H -3.646 0.951 1.413", "H 2.143 2.010 -0.110"], "saddle 3": ["O -0.574 0.813 1.092", "Si 0.536 1.743 0.321", "F 0.121 3.214 0.930", "F 1.997 1.642 0.997", "N 0.361 2.125 -1.320", "Si -0.203 3.619 -2.015", "O -2.509 -0.315 -0.288", "P -2.269 -1.835 -0.575", "O -0.927 -1.797 -1.453", "O -1.907 -2.572 0.761", "O -3.413 -2.473 -1.249", "O 2.528 -1.891 1.317", "O 1.303 -0.254 -0.574", "O 0.002 -1.527 2.209", "H -0.292 -0.021 1.561", "H 0.620 1.405 -1.991", "H -1.564 3.970 -1.540", "H 0.696 4.759 -1.703", "H -0.235 3.416 -3.483", "H -1.792 0.168 0.230", "H -0.615 -2.669 -1.756", "H -1.144 -2.200 1.312", "H 3.253 -1.528 1.850", "H 2.829 -2.770 1.036", "H 1.794 -0.816 0.067", "H 0.565 -0.813 -0.891", "H -0.100 -1.633 3.167", "H 0.940 -1.761 1.990"], "saddle 4": ["O -0.659 0.153 -1.717", "Si 0.259 -1.044 -1.012", "F 1.523 -0.733 -2.071", "F 0.131 -2.574 -1.543", "N 1.305 -0.622 0.372", "Si 3.067 -0.946 0.294", "O 0.179 2.699 -1.409", "P 0.180 2.827 0.177", "O 0.707 4.307 0.411", "O 1.224 1.858 0.747", "O -1.188 2.719 0.759", "O -3.081 -2.879 -0.685", "O -1.077 -1.463 0.184", "O -1.929 0.341 1.771", "H -1.511 0.264 2.642", "H 0.923 -0.970 1.258", "H 3.534 -0.922 1.698", "H 3.325 -2.273 -0.303", "H 3.718 0.126 -0.481", "H -0.109 1.795 -1.705", "H 1.218 0.672 0.542", "H -1.657 1.235 1.425", "H -1.576 0.231 -1.411", "H -2.942 -3.832 -0.560", "H -1.859 -2.021 -0.136", "H -1.422 -0.742 0.835", "H -3.905 -2.683 -0.209", "H 1.623 4.474 0.126"], "saddle 5": ["O 0.077 1.187 1.485", "Si 1.112 1.433 0.245", "F 0.950 3.109 0.333", "F 2.712 1.580 0.542", "N 0.408 1.619 -1.490", "Si -1.056 2.718 -1.674", "O -2.083 -0.153 -0.848", "P -1.669 -1.690 -1.084", "O -0.183 -1.579 -1.439", "O -1.842 -2.401 0.322", "O -2.527 -2.375 -2.081", "O 2.300 -1.964 1.722", "O 1.381 -0.272 -0.170", "O -0.341 -1.416 2.254", "H -0.110 0.257 1.755", "H 1.163 2.008 -2.077", "H -1.832 2.680 -0.427", "H -0.517 4.059 -1.965", "H -1.805 2.185 -2.826", "H -3.008 -0.018 -0.583", "H 0.206 0.706 -1.920", "H -1.270 -2.041 1.067", "H 2.578 -2.835 1.396", "H 2.993 -1.685 2.342", "H 1.833 -0.843 0.504", "H 0.596 -0.942 -0.755", "H -0.649 -1.578 3.159", "H 0.587 -1.746 2.211"], "saddle 6": ["O 0.882 -1.987 -0.115", "Si -0.184 -1.214 -1.121", "F -0.135 -2.243 -2.436", "F -1.712 -1.736 -0.801", "N 0.840 -0.026 -2.184", "Si 1.798 1.281 -1.345", "O -1.929 -0.213 1.880", "P -1.520 0.829 0.766", "O -2.696 1.281 -0.014", "O -0.401 0.159 -0.090", "O -0.806 2.036 1.472", "O 0.351 -1.421 2.538", "O -1.917 0.558 -2.645", "O 1.238 1.188 2.845", "H 1.226 -2.844 -0.410", "H 1.435 -0.565 -2.827", "H 0.905 2.425 -1.110", "H 2.384 0.718 -0.118", "H 2.861 1.640 -2.310", "H -1.149 -0.728 2.248", "H 0.130 0.421 -2.790", "H 0.002 1.773 2.034", "H 0.641 -1.754 1.656", "H 0.428 -2.163 3.157", "H -2.589 0.025 -3.095", "H -2.346 0.870 -1.818", "H 1.037 0.223 2.858", "H 1.224 1.466 3.774"]}, "run_times": ["search by a learned potential (OrbMol-v2) plus a model of solvation (28 atoms): 804 s on 32 vCPUs (AMD EPYC).", "convergence of saddles, with the descents to their ends, by B3LYP-D4 in C-PCM water, in PySCF, 12 runs (28 atoms): 379 to 1,489 s each on 16 vCPUs (AMD EPYC, Intel Xeon).", "relaxation of the lowest candidates by B3LYP-D4 in C-PCM water, in PySCF, 5 runs (28 atoms): 425 to 759 s each on 16 vCPUs (AMD EPYC).", "vibrations by B3LYP-D4 in C-PCM water, in PySCF, 12 runs (28 atoms): 605 to 1,113 s each on 32 vCPUs (AMD EPYC, Intel Xeon).", "def2-TZVPD single points in PySCF, in four functionals in SMD water, and in ωB97M-V also in C-PCM and a vacuum, 14 runs (28 atoms): 639 to 991 s each on 8 vCPUs (AMD EPYC, Intel Xeon).", "search by a learned potential (OrbMol-v2) plus a model of solvation, 4 runs (11 to 17 atoms): 67 to 428 s each on 16 vCPUs (AMD EPYC, Intel Xeon).", "relaxation of the lowest candidates by B3LYP-D4 in C-PCM water, in PySCF, 6 runs (7 to 17 atoms): 19 to 276 s each on 4 vCPUs (AMD EPYC, Intel Xeon).", "vibrations by B3LYP-D4 in C-PCM water, in PySCF, 3 runs (7 to 11 atoms): 32 to 187 s each on 4 vCPUs (AMD EPYC).", "vibrations by B3LYP-D4 in C-PCM water, in PySCF, 3 runs (12 to 17 atoms): 139 to 213 s each on 16 vCPUs (AMD EPYC).", "def2-TZVPD single points in PySCF, in four functionals in SMD water, and in ωB97M-V also in C-PCM and a vacuum, 6 runs (7 to 17 atoms): 45 to 293 s each on 4 vCPUs (AMD EPYC, Intel Xeon).", "search by a learned potential (OrbMol-v2) plus a model of solvation, 2 runs (7 to 8 atoms): 22 to 161 s each on 4 vCPUs (AMD EPYC)."]}